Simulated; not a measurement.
{"formula": "Mn7GaN2", "space_group": "P4/mmm", "property": "electric field gradients and quadrupole couplings", "method": {"name": "r²SCAN", "program": "dft", "known_error": "In our tests on 74 crystals, none a known magnet or with a U, 83 quadrupole couplings lay typically 10% from the measured ones, but small ones can be far off, and in four salts with nearly degenerate d orbitals Fe's Mössbauer splittings were mostly 1.6 to 3 times too large."}, "notes": ["The gradients are for atoms at rest. Vzz is the tensor's principal value of largest size. A coupling is the size of eQVzz/h, for the isotope's tabulated quadrupole moment Q (Stone, IAEA, INDC(NDS)-0833, 2021). A site's number counts its element's sites in the structure's order.", "The gradients are those of the magnetic state, whose order, uneven filling of the orbitals or slight distortion can give a site a gradient or an asymmetry that the structure's symmetry forbids. Where it makes a site's atoms differ, the largest is given. An NQR line leaves out the hyperfine field of that order, which would split it.", "The remaining notes are on the crystal's structure and ground state.", "r²SCAN can give a metal moments that are too large, or that the real one lacks, and can choose the wrong order.", "r²SCAN's large moments on Mn made several metals' volumes over 5% too large in our tests."], "caution": "Some of these results are doubtful; see the notes after them.", "structure": {"cell": {"a": 4, "c": 7.788}, "sites": [["Mn", "1a", 0, 0, 0], ["Mn", "1b", 0, 0, 0.5], ["Mn", "1c", 0.5, 0.5, 0], ["Mn", "4i", 0, 0.5, 0.2561], ["Ga", "1d", 0.5, 0.5, 0.5], ["N", "2g", 0, 0, 0.2521]], "relaxed_in": "r²SCAN", "starting_structure": "a calculated one, made by putting other elements into a structure from the Materials Project or the Crystallography Open Database and relaxing it with the learned potential PET-OMat"}, "values": {"sites": {"Mn1": {"Vzz_1e21_V_per_m2": -5.11, "asymmetry": 0.0, "isotope": "55Mn", "quadrupole_coupling_size_MHz": 40.8, "highest_NQR_line_MHz": 12.2}, "Mn2": {"Vzz_1e21_V_per_m2": -5.25, "asymmetry": 0.0, "isotope": "55Mn", "quadrupole_coupling_size_MHz": 41.9, "highest_NQR_line_MHz": 12.6}, "Mn3": {"Vzz_1e21_V_per_m2": 1.0, "asymmetry": 0.0, "isotope": "55Mn", "quadrupole_coupling_size_MHz": 7.96, "highest_NQR_line_MHz": 2.39}, "Mn4": {"Vzz_1e21_V_per_m2": -5.68, "asymmetry": 0.02, "isotope": "55Mn", "quadrupole_coupling_size_MHz": 45.4, "highest_NQR_line_MHz": 13.6}, "Ga": {"Vzz_1e21_V_per_m2": 0.48, "asymmetry": 0.0, "Vzz_axis": "along c", "isotope": "69Ga", "quadrupole_coupling_size_MHz": 1.99, "highest_NQR_line_MHz": 0.997}, "N": {"Vzz_1e21_V_per_m2": -0.51, "asymmetry": 0.0, "isotope": "14N", "quadrupole_coupling_size_MHz": 0.253, "highest_NQR_line_MHz": 0.19}}}, "ground_state": {"method": "r²SCAN", "program": "dft", "energy_above_hull_meV_per_atom": 3, "magnetic_order": "ferrimagnetic", "kind_of_order_is_decided_in_this_method": false}, "notes_on_the_results": {"notes": ["At Ga, a coarser mesh of k-points changes the gradient by 8%.", "By Löwdin's projections, Ga's p orbital along the axis of Vzz holds 1.02 electrons, and the two across it 1.02 each on average. These counts move charge from anions to cations, so they compare only between sites with like neighbours, and to about 0.03 electron. In our tests an imbalance of under 0.2 electron followed the gradient poorly.", "At Mn1, Mn2, Mn3, Mn4 and N, a coarser mesh of k-points may change the gradient by up to a quarter, or by 0.04 × 10²¹ V/m² where it is small.", "The remaining notes are on the crystal's structure and ground state.", "The magnetic order is undecided, since the lowest states are too close to rank with confidence."]}, "run_times": {"this_property": ["r²SCAN single point with electric field gradients, 2 runs (10 atoms, spin-polarised): 50 s (1,452 k-points) and 63 s (3,150 k-points) on 16 vCPUs.", "r²SCAN single point (10 atoms, 810 k-points, spin-polarised): 24 s on 16 vCPUs (AMD EPYC).", "Together these used 37 vCPU-minutes."]}}